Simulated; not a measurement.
{"formula": "Mn0.25Hf0.75CoGe", "space_group": "Pnma", "property": "random alloy", "of": {"alloy": "Mn1-xHfxCoGe", "x": 0.75}, "method": {"name": "r²SCAN on a special quasirandom cell of 60 atoms, at 0 K and without the entropy of mixing", "program": "The DFT code, and icet 4.0 for the arrangement", "known_error": "We have no test on such alloys, and in our tests on eight alloys of two metals, the mixing energy missed the measured or fitted one by 17 meV per atom on average, and by 48 in Cu–Au."}, "notes": ["The cell's spins were started in the ferromagnetic order that was found for MnCoGe, but any on Hf as they lie in HfCoGe. No other start was tried, so a lower state may exist, and a real alloy's spins may be disordered. The mixing energy is taken from each end member's own lowest state, which for HfCoGe is ferromagnetic.", "In our tests on metals, r²SCAN made strong magnets' moments 14% too large on average, and gave moments to many that have no magnetic order, which can also shift a mixing energy.", "r²SCAN puts the magnetic metals Cr, Fe and Co too low in energy beside many of their compounds, so one that has been made can seem unstable, most of all where that element is among its competing phases. In our tests, the formation energies of CoSb, Co₂P, Zr₂Co, HfCo₂, FeGe, FeSi and Cr₃Si lay about 0.1 to 0.2 eV per atom above measured ones, but those of Pt's alloys with Cr or Fe (CrPt₃, FePt, FePt₃ and Fe₃Pt) lay about as far below."], "caution": "Some of these results are doubtful; see the notes after them.", "values": {"mixing_energy_meV_per_atom": 20.8, "interaction_parameter_eV_per_shared_site": 0.333, "formation_energy_eV_per_atom": -0.507, "net_spin_moment_μB_per_atom": 0.58, "mean_sizes_of_spin_moments_in_atomic_spheres_μB": {"Mn": 3.84, "Co": 0.93}, "density_g_per_cm3": 10.48, "volume_Å3_per_atom": 14.75, "volume_above_vegards_law_percent": 1.3}, "structure": {"cell": {"a": 6.338, "b": 4.006, "c": 6.969}, "sites": [[{"Mn": 0.25, "Hf": 0.75}, "4c", -0.0029, 0.25, 0.1992], ["Co", "4c", 0.1575, 0.25, 0.5608], ["Ge", "4c", 0.2811, 0.25, 0.8911]], "relaxed_in": "r²SCAN", "starting_structure": "one between the relaxed MnCoGe and HfCoGe, both begun in the structure of MnCoGe, which is a calculated one from the Materials Project"}, "ground_state": {"method": "r²SCAN", "program": "dft", "energy_above_hull_meV_per_atom": 26}, "notes_on_the_results": {"notes": ["Those differ slightly, which adds to the error of any difference between the runs, and can by itself fail a check.", "Among measured and predicted phases the hull is of HfCoGe (Pnma), Co2MnGe (Fm-3m), HfMnGe (P-62m) and Ge, and lies 5 meV per atom below the end members in this structure, from which the mixing energy is taken.", "The mixing energy takes the end members on the cell's own k-points, and would be 20.8 meV per atom with them on their usual meshes. In our tests on small cells of metals, the k-points left errors of up to 4 meV per atom in the mixing energy.", "The structure is the supercell's average, in MnCoGe's symmetry, and the atoms lie up to 0.10 Å from its sites. A learned potential took the relaxation's first steps, and DFT finished it.", "The formation energy is relative to hcp Hf, antiferromagnetic δ-Mn (lower in r²SCAN than its usual form), ferromagnetic fcc Co (lower in r²SCAN than its usual form) and diamond Ge."]}, "run_times": {"this_property": ["r²SCAN single point, 14 runs (spin-polarised): from 12 s (12 atoms, 60 k-points) to 1.9 min (24 atoms, 288 k-points) on 4 vCPUs, summing to 12 min.", "r²SCAN relaxation, 2 runs (12 atoms, 240 k-points, spin-polarised): 68 s (8 steps) and 1.8 min (6 steps) on 4 vCPUs (Intel Xeon).", "r²SCAN relaxation, 2 runs (24 atoms, 120 k-points, spin-polarised, 7 steps): 5 s each on one H100 GPU.", "r²SCAN single point, 5 runs (spin-polarised, light settings): from 1.7 min (12 atoms, 280 k-points) to 5.8 min (24 atoms, 160 k-points) on 4 vCPUs, summing to 15 min.", "r²SCAN single point, 3 runs (spin-polarised, light settings): from 71 s (12 atoms, 280 k-points) to 3.3 min (24 atoms, 160 k-points) on 16 vCPUs, summing to 5.7 min.", "r²SCAN single point, with its SCF unconverged (12 atoms, 280 k-points, spin-polarised, light settings): 3.5 min on 4 vCPUs (AMD EPYC 9R45).", "r²SCAN single point with band energies, 2 runs (12 atoms, 540 k-points, spin-polarised): 18 s (bands at 7 k-points) and 26 s (bands at 256 k-points) on 16 vCPUs (AMD EPYC).", "r²SCAN single point with band energies (12 atoms, 540 k-points, bands at 9 k-points, spin-polarised): 36 s on 4 vCPUs (AMD EPYC 9R45).", "The learned potential PET-OMat, first guess at the structure, which DFT may not use (12 atoms): 11 s on 4 vCPUs (AMD EPYC).", "r²SCAN single point, 2 runs (12 atoms): 24 s (240 k-points, light settings) and 26 s (54 k-points, spin-polarised) on 4 vCPUs (Intel Xeon).", "r²SCAN single point, 21 runs (spin-polarised): from 9 s (12 atoms, 270 k-points, light settings) to 11 min (60 atoms, 120 k-points) on 16 vCPUs, summing to 25 min.", "r²SCAN relaxation, 3 runs (spin-polarised): from 21 s (12 atoms, 224 k-points, 7 steps) to 18 min (60 atoms, 48 k-points, 6 steps) on 16 vCPUs, summing to 19 min.", "r²SCAN single point with band energies (12 atoms, 540 k-points, bands at 224 k-points, spin-polarised): 38 s on 16 vCPUs (Intel Xeon).", "The learned potential PET-OMat, relaxations of the shaken end members, with the choice of their supercell (60 atoms): 19 s on 4 vCPUs (AMD EPYC).", "icet and the learned potential PET-OMat, search for a special quasirandom structure, and its relaxation to start DFT from (60 atoms): 23 s on 4 vCPUs (AMD EPYC).", "Together these used 16 vCPU-hours and 10 s of an H100.", "Its runs, timed or not, include those on its pure end members."]}}